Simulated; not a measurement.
{"formula": "BaNiIn", "space_group": "P2_1/m", "property": "Bader charges", "method": {"name": "r²SCAN+rVV10, with Bader's analysis of the density", "program": "our DFT code", "known_error": "In our tests on over 100 crystals, our DFT code's and VASP's mean charges of an element differed by 0.01 e in the median, and by about 0.3 e at most, in perchlorates, where our DFT code's match a calculation with all the electrons."}, "notes": ["A Bader charge is not an oxidation state: in a salt it's usually smaller, and in an alloy it also counts how the atoms share the space.", "Our own script averages the atoms' charges, and gives any maximum of the density on a bond between two like atoms of a non-metal or metalloid to those atoms.", "Electrons between the atoms, as in an electride, count as an atom's unless the density has a maximum there."], "structure": {"cell": {"a": 4.956, "b": 4.337, "c": 7.973, "beta": 99.12}, "sites": [["Ba", "2e", 0.2157, 0.25, 0.3116], ["Ni", "2e", 0.8699, 0.25, 0.9906], ["In", "2e", 0.338, 0.25, 0.8733]], "relaxed_in": "r²SCAN+rVV10", "starting_structure": "a calculated one from the Alexandria database"}, "values": {"mean_charges_e": {"Ba": 1.02, "Ni": -0.59, "In": -0.44}, "mean_basin_volumes_Å3": {"Ba": 34.6, "Ni": 16.8, "In": 33.3}}, "ground_state": {"method": "r²SCAN+rVV10", "program": "our DFT code", "energy_above_hull_meV_per_atom": 94, "magnetic_order": "none"}, "notes_on_the_results": {"notes": ["The remaining notes are on the crystal's structure and ground state.", "Another structure of this formula, one from Alexandria in space group C2/m, lies 8 meV per atom below the crystal."]}, "run_times": {"this_property": ["Our DFT code, r²SCAN+rVV10 single point with Bader charges (6 atoms, 540 k-points): 15 s on 16 vCPUs (AMD EPYC)."]}}